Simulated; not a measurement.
{"formula": "SrAsSe2F", "space_group": "P4/nmm", "property": "lattice thermal conductivity", "of": {"temperature_K": 300}, "method": {"name": "harmonic phonons by finite displacements in r²SCAN+rVV10", "program": "Our DFT code for the forces and phonopy 4.13 for the interpolation, with our own scripts for the force constants and sums", "known_error": "In our tests of r²SCAN, 11 of 136 crystals with a measured structure had an imaginary mode, and in 7 crystals whose lowest mode was at 20i to 73i cm⁻¹, VASP's lay within 9 cm⁻¹ of it."}, "caution": "Some of these results are doubtful; see the notes after them.", "values": {"conductivity_W_per_m_K": null}, "structure": {"origin_choice": 2, "cell": {"a": 3.935, "c": 14.116}, "sites": [["Sr", "2c", 0.25, 0.25, 0.1041], ["As", "2c", 0.25, 0.25, 0.6311], ["Se", "2c", 0.25, 0.25, 0.3962], ["Se", "2c", 0.25, 0.25, 0.7973], ["F", "2a", 0.75, 0.25, 0]], "relaxed_in": "r²SCAN+rVV10", "starting_structure": "a calculated one from the Alexandria database"}, "ground_state": {"method": "r²SCAN+rVV10", "program": "our DFT code", "energy_above_hull_meV_per_atom": 58, "magnetic_order": "none"}, "notes_on_the_results": {"notes": ["No conductivity was calculated, since the Boltzmann equation needs every phonon to be real.", "There are imaginary modes at 4 of the 6 wavevectors that were calculated. The lowest calculated mode is 201i cm⁻¹ at Z. It has 50% of its kinetic energy on As and 50% on Se, and moves the atoms mostly perpendicular to c. So the crystal would distort at 0 K, unless zero-point motion prevents it. Heat can make such a structure stable, which harmonic phonons can't show.", "The remaining notes are on the crystal's structure and ground state.", "In r²SCAN+rVV10, a gap as narrow as this crystal's is often half the real one, or less."]}, "run_times": {"this_property": ["Our DFT code, r²SCAN+rVV10 single point (10 atoms, 256 k-points): 34 s on 4 vCPUs (Intel Xeon).", "Our DFT code, r²SCAN+rVV10 single point, 31 runs: from 13 s (10 atoms, 256 k-points) to 1.8 min (20 atoms, 128 k-points) on 16 vCPUs, summing to 22 min.", "Our DFT code, r²SCAN DFPT permittivity and Born charges with their ground state (10 atoms, 196 k-points, 1,875-point k-mesh for the density and further k-points of its own for the field's response): 2.8 min on 16 vCPUs (Intel Xeon).", "phonopy, phonon spectrum and thermal properties from given force constants (10 atoms): 2 s on 4 vCPUs (AMD EPYC).", "phonopy, phonon density of states from given force constants (10 atoms): 1 s on 4 vCPUs (AMD EPYC).", "Together these used 6.7 vCPU-hours."]}}